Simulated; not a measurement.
{"formula": "Se2O3F2", "space_group": "P-1", "property": "band gap", "method": {"name": "HSE06, without phonons or spin–orbit coupling, but for the values that name the coupling", "program": "dft", "known_error": "In our tests on crystals of molecules or rare-gas atoms, HSE06's gap was 2 to 4.6 eV narrower than our G₀W₀'s and 3.8 narrower than one measured band gap, though 0.3 above one edge of absorption."}, "notes": ["HSE06's band edges were sought on its k-mesh, at points where the ground state's bands lie at or near their edges, and where its own levels pointed to a narrower gap. So a place that symmetry doesn't fix is usually taken from those bands, and is only rough.", "Coordinates of k are in the reciprocal axes of the conventional cell."], "values": {"band_gap_eV": 5.14, "gap_type": "indirect", "valence_top_at": "Γ", "conduction_bottom_at": "near k = (0.42, 0.28, −0.42)", "least_direct_gap_eV": 5.3, "least_direct_gap_at": "near k = (−0.38, 0.19, 0.49)", "band_gap_with_spin_orbit_eV": 5.13}, "structure": {"cell": {"a": 5.115, "b": 6.32, "c": 6.883, "alpha": 100.21, "beta": 112.59, "gamma": 89.96}, "sites": [["Se", "2i", 0.0268, 0.3776, 0.1992], ["Se", "2i", 0.3768, 0.9742, 0.7422], ["O", "2i", 0.0386, 0.8564, 0.6977], ["O", "2i", 0.1722, 0.6903, 0.0526], ["O", "2i", 0.389, 0.1579, 0.0958], ["F", "2i", 0.2035, 0.4612, 0.7086], ["F", "2i", 0.3785, 0.8107, 0.5032]], "relaxed_in": "r²SCAN+rVV10", "starting_structure": "a guess, made by putting other elements into another crystal's structure, and relaxing or resizing it with learned potentials"}, "ground_state": {"method": "r²SCAN+rVV10", "program": "dft", "energy_above_hull_meV_per_atom": 20, "band_gap_eV": 4.13, "magnetic_order": "none"}, "notes_on_the_results": {"notes": ["The gap with spin–orbit coupling is HSE06's, less the 0.01 eV that the coupling takes from the gap in r²SCAN on this structure."]}, "run_times": {"this_property": ["HSE06 single point with band energies (14 atoms, 36 k-points, bands at 9 k-points): 22 s on 16 vCPUs (Intel Xeon).", "r²SCAN single point (14 atoms, 48 k-points): 9 s on 4 vCPUs (Intel Xeon).", "r²SCAN single point (14 atoms, 180 k-points): 8 s on 16 vCPUs (Intel Xeon).", "r²SCAN single point with band energies, 2 runs (14 atoms, 48 k-points): 8 s (bands at 61 k-points) and 11 s (bands at 179 k-points) on 16 vCPUs (Intel Xeon).", "r²SCAN+SOC single point with band energies (14 atoms, 48 k-points, with a search for the band edges over many further k-points): 29 s on 16 vCPUs (Intel Xeon).", "Together these used 21 vCPU-minutes.", "Of these, the runs added for a study of the band edges with spin–orbit coupling (methods run: r²SCAN, r²SCAN+SOC) used 16 vCPU-minutes.", "A calculation may also rest on runs that weren't added for it."]}}